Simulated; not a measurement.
{"formula": "PuCl3", "space_group": "R-3", "property": "band gap", "method": {"name": "HSE06, without phonons or spin–orbit coupling", "program": "dft", "known_error": "We have no test on such magnets, and in our tests on four magnetic dioxides of actinides HSE06 missed the measured gap by 0.3 eV on average."}, "notes": ["Whether the gap is direct is judged in the zone of the magnetic cell, which is twice as large as the crystal's primitive cell and folds its bands.", "Spin–orbit coupling, which is left out, splits a partly filled f shell, and may change this gap markedly.", "The remaining notes are on the crystal's structure and ground state.", "A partly filled 5f shell has several states in r²SCAN, and a calculation can end in one that is up to 0.1 eV per atom above the lowest, with another gap and another ranking of the magnetic orders.", "r²SCAN puts the filled 5f levels of plutonium too high and the empty ones too low, so the real gap may be much wider than r²SCAN's, as it was by 1.5 to 2 eV in our tests of three dioxides.", "r²SCAN+rVV10 can choose the wrong magnetic order, or give one to a crystal that really has none."], "caution": "The crystal's structure or ground state is in some doubt; see the notes after the results.", "structure": {"cell": {"a": 7.135, "c": 17.436}, "sites": [["Pu", "6c", 0, 0, 0.1674], ["Cl", "18f", 0.0009, 0.3553, 0.5833]], "relaxed_in": "r²SCAN+rVV10", "starting_structure": "a calculated one from the Alexandria database"}, "values": {"band_gap_eV": 3.46, "gap_type": "direct", "least_direct_gap_eV": 3.46, "band_gap_with_spin_orbit_eV": null}, "ground_state": {"method": "r²SCAN+rVV10", "program": "dft", "energy_above_hull_meV_per_atom": 104, "band_gap_eV": 1.01, "band_gap_with_spin_orbit_eV": 0.89, "magnetic_order": "antiferromagnetic"}, "notes_on_the_results": {"notes": ["HSE06 with spin–orbit coupling isn't set up here for magnets. The change that the coupling makes in r²SCAN+rVV10 would leave a gap of 3.34 eV, but what it does to this partly filled shell there needn't hold in HSE06.", "The remaining notes are on the crystal's structure and ground state.", "The crystal lies 104 meV per atom above another structure of this formula, a measured one (COD 1536863) in space group P6_3/m.", "The ground state's moments on plutonium are the spins alone, without the orbital moments that spin–orbit coupling brings. The real moments on plutonium, and their order, may be quite different, or they may vanish.", "In its magnetic order, a distortion strains the crystal by up to 0.7% and shifts atoms by up to 0.08 Å, which is averaged out in the structure that is given."]}, "run_times": {"this_property": ["HSE06 single point with band energies, 2 runs (16 atoms, 18 k-points, bands at 6 k-points, spin-polarised): 10 to 11 min each on 32 vCPUs.", "PBEsol+U single point, 8 runs (16 atoms, 4 k-points, spin-polarised): 30 s to 6.2 min each on 4 vCPUs (Intel Xeon), summing to 33 min.", "PBEsol+U search for the lowest filling of the orbitals (16 atoms, 4 k-points, spin-polarised, light settings): 5.7 min on 4 vCPUs (Intel Xeon).", "Together these used 14 vCPU-hours."]}}